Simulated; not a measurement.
{"formula": "V2O2IBr", "space_group": "Pmm2", "property": "band gap", "method": {"name": "HSE06, without phonons or spin–orbit coupling, but for the values that name the coupling", "program": "dft", "known_error": "In our tests on seven magnetic oxides of Ti or V, HSE06's gap was 0.9 to 2.2 eV wider than the measured one."}, "notes": ["Whether the gap is direct is judged in the zone of the magnetic cell, which is 4 times as large as the crystal's primitive cell and folds its bands.", "HSE06 can hold up moments and open a false gap in a compound that is really a metal, as many with one d electron or a mixed valence are.", "That is with the moments along c, and is only an estimate, since a magnet's band edges may be other states in the two methods.", "The remaining notes are on the crystal's structure and ground state.", "r²SCAN+U+rVV10 can choose the wrong magnetic order, or give one to a crystal that really has none."], "caution": "The crystal's structure or ground state is in some doubt; see the notes after the results.", "structure": {"cell": {"a": 3.512, "b": 3.785, "c": 8.728}, "sites": [["V", "1a", 0, 0, 0], ["V", "1d", 0.5, 0.5, 0.1994], ["O", "1b", 0, 0.5, 0.0616], ["O", "1c", 0.5, 0, 0.1371], ["I", "1b", 0, 0.5, 0.4365], ["Br", "1c", 0.5, 0, 0.7895]], "relaxed_in": "r²SCAN+U+rVV10 (U = 1 eV on V)", "starting_structure": "a calculated one from the Open Quantum Materials Database"}, "values": {"band_gap_eV": 1.6, "gap_type": "indirect", "least_direct_gap_eV": 1.75, "band_gap_with_spin_orbit_eV": 1.59, "sizes_of_the_largest_moments_within_atomic_spheres_μB": {"V": 1.54}}, "ground_state": {"method": "r²SCAN+U+rVV10", "program": "dft", "energy_above_hull_meV_per_atom": 43, "band_gap_eV": 0.6, "band_gap_with_spin_orbit_eV": 0.58, "magnetic_order": "antiferromagnetic"}, "notes_on_the_results": {"notes": ["The gap with spin–orbit coupling is HSE06's, less the 0.01 eV that the coupling takes from the gap in r²SCAN+U+rVV10 on this structure.", "The remaining notes are on the crystal's structure and ground state.", "In its magnetic order, a distortion shifts atoms by up to 0.02 Å, which is averaged out in the structure that is given."]}, "run_times": {"this_property": ["HSE06 single point with band energies (24 atoms, 3×3×3 k-mesh, bands at 7 k-points, spin-polarised): 2.5 min on 16 vCPUs (Intel Xeon)."]}}